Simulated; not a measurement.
{"formula": "Ba3Sc2O6", "space_group": "I4/mmm", "property": "phonon spectrum", "method": {"name": "harmonic phonons by finite displacements in r²SCAN", "program": "The DFT code for the forces and phonopy 4.13 for the interpolation, with our own scripts for the force constants and sums", "known_error": "In our tests of r²SCAN on insulators without moments, the highest optical frequency at Γ, without any longitudinal shift, was typically 1.3% from the measured one (91 crystals) and the entropy at 298 K 1.2% (62), with nine in ten within about 6 and 4%, but one soft polar mode was 30% too low."}, "notes": ["The force constants are from frozen waves at 10 distinct wavevectors, on a superlattice that is at least 11 Å across.", "The LO–TO splitting is from Born charges and ε∞ found by perturbation theory with r²SCAN.", "The optical frequencies at Γ are without the shift of the longitudinal modes.", "The sums over the modes are given whether or not the crystal survives to each temperature, and leave out anharmonicity and thermal expansion.", "An instability between the calculated wavevectors could be missed, as could a weak one to a uniform strain.", "The Debye temperature is that of a Debye spectrum with the same mean frequency, and can lie far from the usual one, which rests on the sound waves.", "The dispersion's lines are in the reciprocal axes of the conventional cell, and run from Γ up to the wave that doubles the primitive cell. At ζ = 0 the longitudinal modes have their shift for that direction.", "Wavevectors q are in the reciprocal axes of the conventional cell.", "The remaining notes are on the crystal's structure and ground state.", "The gap in r²SCAN is typically 20 to 30% too narrow, by our tests."], "structure": {"cell": {"a": 4.149, "c": 21.417}, "sites": [["Ba", "2a", 0, 0, 0], ["Ba", "4e", 0, 0, 0.1817], ["Sc", "4e", 0, 0, 0.3971], ["O", "4e", 0, 0, 0.3058], ["O", "8g", 0, 0.5, 0.0856]], "relaxed_in": "r²SCAN", "starting_structure": "a calculated one, made by putting other elements into a structure from the Materials Project or the Crystallography Open Database and relaxing it with the learned potential PET-OMat"}, "values": {"has_imaginary_modes": false, "highest_frequency_cm-1": 680, "optical_frequencies_at_gamma_cm-1": [68, 68, 87, 87, 131, 136, 140, 140, 148, 148, 159, 196, 196, 215, 215, 229, 229, 242, 297, 297, 304, 304, 395, 424, 450, 450, 450, 450, 597, 636], "highest_longitudinal_frequency_at_gamma_cm-1": 680, "frequencies_at_zone_boundary_cm-1": {"q = (0, 0, 1)": [40, 40, 46, 46, 79, 86, 91, 91, 138, 138, 146, 151, 151, 195, 215, 216, 216, 224, 228, 228, 243, 297, 297, 304, 304, 429, 439, 449, 449, 450, 450, 636, 680], "q = (1/2, 0, 1/2)": [83, 84, 86, 90, 90, 95, 101, 112, 129, 153, 166, 171, 173, 173, 193, 258, 258, 275, 290, 309, 313, 320, 329, 334, 355, 418, 423, 424, 465, 525, 526, 621, 630], "q = (1/2, 1/2, 0)": [87, 89, 90, 97, 98, 104, 108, 114, 117, 118, 126, 161, 164, 182, 202, 244, 256, 268, 273, 275, 280, 360, 362, 368, 370, 395, 398, 416, 456, 538, 538, 653, 660]}, "dispersion_cm-1": {"(ζ, 0, 0)": {"ζ = 0": [0, 0, 0, 68, 68, 87, 91, 131, 136, 140, 140, 148, 159, 178, 196, 196, 215, 215, 229, 229, 242, 297, 304, 304, 395, 401, 424, 450, 450, 450, 592, 597, 636], "ζ = 1/2": [83, 84, 86, 90, 92, 95, 97, 110, 134, 149, 167, 171, 173, 173, 193, 258, 258, 275, 290, 308, 315, 320, 327, 334, 356, 418, 423, 423, 465, 524, 526, 621, 631], "ζ = 1": [40, 40, 46, 46, 79, 86, 91, 91, 138, 138, 146, 151, 151, 195, 215, 216, 216, 224, 228, 228, 243, 297, 297, 304, 304, 429, 439, 449, 449, 450, 450, 636, 680]}, "(ζ, ζ, 0)": {"ζ = 0": [0, 0, 0, 68, 68, 87, 91, 131, 136, 140, 140, 148, 159, 178, 196, 196, 215, 215, 229, 229, 242, 297, 304, 304, 395, 401, 424, 450, 450, 450, 592, 597, 636], "ζ = 1/4": [62, 73, 85, 91, 92, 100, 106, 111, 118, 133, 141, 142, 177, 210, 216, 233, 234, 258, 260, 299, 303, 325, 325, 327, 357, 402, 420, 422, 451, 514, 561, 635, 645], "ζ = 1/2": [87, 89, 90, 97, 98, 104, 108, 114, 117, 118, 126, 161, 164, 182, 202, 244, 256, 268, 273, 275, 280, 360, 362, 368, 370, 395, 398, 416, 456, 538, 538, 653, 660]}, "(0, 0, ζ)": {"ζ = 0": [0, 0, 0, 68, 68, 87, 87, 131, 140, 140, 145, 148, 148, 196, 196, 215, 215, 229, 229, 233, 242, 297, 297, 304, 304, 424, 444, 450, 450, 450, 450, 636, 680], "ζ = 1/2": [22, 22, 43, 60, 60, 90, 90, 115, 139, 139, 146, 150, 150, 195, 205, 215, 215, 228, 228, 230, 242, 297, 297, 304, 304, 426, 442, 449, 449, 450, 450, 636, 680], "ζ = 1": [40, 40, 46, 46, 79, 86, 91, 91, 138, 138, 146, 151, 151, 195, 215, 216, 216, 224, 228, 228, 243, 297, 297, 304, 304, 429, 439, 449, 449, 450, 450, 636, 680]}}, "density_of_states": {"bin_width_cm-1": 40, "percent_of_modes": [0, 5, 21, 9, 8, 7, 8, 9, 7, 3, 8, 4, 1, 4, 0, 3, 3]}, "mean_frequency_cm-1": 267, "mean_frequency_by_element_cm-1": {"Ba": 105, "Sc": 304, "O": 336}, "debye_temperature_of_the_mean_frequency_K": 512, "widest_gap_cm-1": 0, "zero_point_energy_meV_per_atom": 49.7, "vibrational_free_energy_meV_per_atom": {"50 K": 49, "100 K": 47, "200 K": 33, "298 K": 11, "600 K": -97, "1000 K": -298}, "vibrational_entropy_J_per_K_mol_atoms": {"50 K": 2.3, "100 K": 7.8, "200 K": 18.0, "298 K": 25.9, "600 K": 41.8, "1000 K": 54.1}, "isochoric_heat_capacity_J_per_K_mol_atoms": {"50 K": 5.0, "100 K": 11.1, "200 K": 18.1, "298 K": 21.2, "600 K": 23.8, "1000 K": 24.5}, "isochoric_specific_heat_at_298_K_J_per_g_K": 0.389, "mean_on_site_force_constant_N_per_m": {"Ba": 106, "Sc": 290, "O": 129}, "rms_displacement_along_one_axis_at_298_K_Å": {"Ba": 0.083, "Sc": 0.069, "O": 0.1}, "rms_displacement_along_one_axis_at_0_K_Å": {"Ba": 0.036, "Sc": 0.04, "O": 0.064}, "rms_displacement_by_axis_at_298_K_Å": {"Ba": {"c": 0.08, "perpendicular to c": 0.084}, "Sc": {"c": 0.072, "perpendicular to c": 0.068}, "O": {"c": 0.106, "perpendicular to c": 0.097}}}, "ground_state": {"method": "r²SCAN", "program": "dft", "energy_above_hull_meV_per_atom": 0, "magnetic_order": "none"}, "notes_on_the_results": {"notes": ["The zone's boundary is listed only where a wave doubles the cell. The softest mode there has 69% of its kinetic energy on Ba, 16% on O and 15% on Sc, and moves the atoms mostly perpendicular to c. Ba moves furthest.", "The spectrum has no gap wider than 6 cm⁻¹."]}, "run_times": {"this_property": ["r²SCAN single point (11 atoms, 256 k-points): 14 s on 4 vCPUs (AMD EPYC).", "r²SCAN single point, 68 runs: from 11 s (11 atoms, 256 k-points) to 59 s (44 atoms, 64 k-points) on 16 vCPUs (AMD EPYC), summing to 40 min.", "r²SCAN DFPT permittivity and Born charges with their ground state (11 atoms, 100 k-points, further k-points of its own for the field's response): 34 s on 4 vCPUs (Intel Xeon Platinum 8488C).", "phonopy, phonon spectrum and thermal properties from given force constants (11 atoms): 4 s on 4 vCPUs (AMD EPYC).", "phonopy, phonon density of states from given force constants (11 atoms): 3 s on 4 vCPUs (AMD EPYC).", "phonopy, phonon dispersion from given force constants (11 atoms): 2 s on 4 vCPUs (AMD EPYC).", "Together these used 11 vCPU-hours."]}}